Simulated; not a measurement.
{"property": "XPS core-level shifts at a defect", "host": "rhombohedral LaAlO₃", "formula": "LaAlO3", "space_group": "R-3c", "defect": "Si on a site of Al next to a vacancy of O", "symbol": "Si_Al–v_O(+1)", "charge": 1, "series": ["Core-level shifts of Si in rhombohedral LaAlO₃", "Core-level shifts of the host's atoms around a guest on a site of Al next to a vacancy of O in rhombohedral LaAlO₃"], "method": "Every value is calculated by DFT, and not measured, in the plane-wave PAW program VASP 6.6.1. The cell has 160 sites, on a lattice from r²SCAN in our DFT code, with one mean-value k-point, a cutoff of 410 eV and the PAW files Al_GW, La, O and Si_GW. The start is the lowest state of this charge in an earlier search of many sites, shapes and spins, in r²SCAN and HSE06. Its relaxation is in the meta-GGA r²SCAN, as a closed shell. That state's bonds, charges and core levels are used to choose at most three atoms, within 5.5 Å of the defect. On that structure, r²SCAN, the screened hybrid HSE06 and the GGA PBEsol give each one's binding energy as the difference of two total energies (ΔSCF), without and with a whole core hole. Its electron leaves the cell, the valence electrons relax, and the atoms and the other core electrons are held. The hole has no spin, and there is no spin–orbit coupling. Such an energy holds a constant of the PAW file, so only its shift is given, from a reference in the same supercell. Our own code aligns each cell with the perfect one by its far atoms' core levels, and takes out the potential of a charged defect's images, as Kumagai and Oba's point charges (Phys. Rev. B 89, 195205) in the crystal's calculated static permittivity. Bader charges are from critic2, with the smooth valence density summed in the whole density's basins, so they can differ from all-electron ones. The warm-ups start from neutral atoms' density, which in a charged cell draws a harmless warning from VASP's mixer (BRMIX).", "definitions": "A positive shift is to a higher binding energy. It's that between two peaks of one sample, with one Fermi level, in the limit of few defects. A defect that moves the Fermi level also moves all the peaks together, which isn't counted. A charged defect's own potential is counted, with no screening by free carriers or by a nearby defect of the other sign. The initial-state part is from the Kohn–Sham core level in the ground state, and the screening part is the rest, which is negative where the electrons screen the hole better than at the reference. The final state is the one that an SCF with a closed shell reached, and there are no satellites, widths or intensities. Few atoms lie beside a dilute defect, so a shift doesn't show that its peak could be seen. A small v is a vacancy.", "lab_check": "This method missed its lab check, whose mark was a mean miss of 25%. On 36 shifts of a host's atom with one or two known bonds changed, r²SCAN's mean miss was 0.63 eV, or 56% of the measured shifts' mean size (59% in HSE06 and 52% in PBEsol). Of the 34 that were measured at 0.3 eV or more, it gave 33 the right sign and 1 almost no shift, but it gave the smaller shift of Si–H in silicon the wrong sign. All are lines of O, C, Si, Ge or As, so no metal's line was checked, and none was measured at a lone defect in a bulk crystal. They are of the same bond at a surface, at an interface or in a film, where its strain, screening and charge differ. Our shift was too large in 13 of the 14 where our defect was charged (mostly O–H), and too small in 15 of the 22 where it was neutral. On 6 shifts between two forms of a guest, mostly in heavily doped or implanted samples, r²SCAN's mean miss was 2.55 eV (89%), with every sign right. Most of that miss is from two shifts in SiO₂ between forms of opposite charge, which it made about 2.5 times too large.", "known_error": "In our tests in r²SCAN, a cell about twice as large moved 35 shifts at 16 charged defects by a mean 0.02 eV (1.5% of their mean size) and at most 0.08, and 12 shifts at 6 neutral ones by a mean 0.04 eV (6%) and at most 0.15, at a deep defect in silicon. A cutoff of 600 eV with harder PAW files for the light elements moved 20 shifts by a mean 0.01 eV (0.7%). Like atoms' core levels in the perfect cells differ by up to 0.04 eV, and mostly by under 0.01, so a shift of under 0.1 eV means little. Searching 61 defects again, with three times the random moves, found a lower state at 7 of their 183 stable charges (4%).", "notes": ["In our tests on a few gas molecules, the frozen core of this PAW file for Si made Si 2p shifts about 10% larger than all-electron ΔSCF's in PySCF with bonds to F or Cl, and about 20% with bonds to O.", "In our tests on a few gas molecules, the frozen core of this PAW file for Al put two Al 2p shifts a mean 0.15 eV (12%) off all-electron ΔSCF's in PySCF."], "lines": [{"line": "Si 2p", "atom": "Si1", "which": "the defect's own Si", "neighbours_in_r²SCAN": "5 O at 1.81 to 1.83 Å", "Bader_charge_in_r²SCAN_e": 2.25, "against": "the line of Si_Al(+1) in the same crystal", "shift_eV": {"r²SCAN": -1.08, "HSE06": -1.04, "PBEsol": -0.91}, "agreement_between_methods": "The three methods agree on the sign. They span 0.17 eV, or 17% of their mean size.", "parts_in_r²SCAN_eV": {"initial_state": -0.38, "screening": -0.7}, "alignment_and_images_included_in_r²SCAN_eV": -0.03, "reference_sites_in_r²SCAN": [{"neighbours": "6 O at 1.81 Å", "Bader_charge_e": 3.22}]}, {"line": "O 1s", "atom": "O5", "which": "the O whose bonds the defect changes most, or one of several such, which is on or near a site of its own, 1.8 Å from the nearest part of the defect", "neighbours_in_r²SCAN": "1 Si at 1.83 Å, 1 Al at 1.99 Å and 4 La at 2.58 to 2.80 Å", "Bader_charge_in_r²SCAN_e": -1.57, "against": "the line of O in the perfect crystal", "shift_eV": {"r²SCAN": 0.38, "HSE06": 0.36, "PBEsol": 0.39}, "agreement_between_methods": "The three methods agree on the sign. They span 0.03 eV, or 8% of their mean size.", "parts_in_r²SCAN_eV": {"initial_state": 0.62, "screening": -0.24}, "alignment_and_images_included_in_r²SCAN_eV": 0.09, "reference_sites_in_r²SCAN": [{"neighbours": "2 Al at 1.90 Å and 4 La at 2.52 to 2.85 Å", "Bader_charge_e": -1.55}]}, {"line": "Al 2p", "atom": "Al7", "which": "the Al whose bonds the defect changes most, or one of several such, which is on or near a site of its own, 2.0 Å from the nearest part of the defect", "neighbours_in_r²SCAN": "5 O at 1.84 to 1.88 Å", "Bader_charge_in_r²SCAN_e": 2.37, "against": "the line of Al in the perfect crystal", "shift_eV": {"r²SCAN": -0.16, "HSE06": -0.11, "PBEsol": -0.11}, "agreement_between_methods": "The three methods agree on the sign. They span 0.05 eV, or 39% of their mean size.", "parts_in_r²SCAN_eV": {"initial_state": 0.19, "screening": -0.35}, "alignment_and_images_included_in_r²SCAN_eV": 0.09, "reference_sites_in_r²SCAN": [{"neighbours": "6 O at 1.90 Å", "Bader_charge_e": 2.52}]}], "structure_in_r²SCAN": {"shape": "One Si lies on a 6-fold site of Al, with 5 O at 1.81 to 1.83 Å. A 6-fold site of O is empty, 1.89 Å from the Si.", "largest_force_eV_per_Å": 0.03, "triplet_above_the_closed_shell_at_this_structure_and_k_point_eV": 2.19, "nearest_and_most_shifted_atoms": {"columns": "atom, x, y and z (Å from the defect's middle), Bader charge (e), and initial-state shift (eV; Al 2p, La 3d, O 1s and Si 2p) from its own site in the perfect crystal, or for one of the defect's own atoms from its reference", "rows": ["Si1 0.709 0.314 -0.543 +2.25 -0.38", "O2 2.053 0.906 -1.596 -1.56 +0.51", "O3 1.938 -0.517 0.526 -1.58 +0.58", "O4 0.584 -1.197 -1.565 -1.58 +0.58", "O5 -0.504 1.159 -1.625 -1.57 +0.62", "O6 0.850 1.840 0.465 -1.57 +0.61", "Al7 -2.020 -1.278 1.680 +2.37 +0.19", "La8 -1.958 1.851 0.544 +2.05 +0.01", "O9 -2.077 0.292 2.717 -1.58 +0.30", "O10 -3.340 -0.548 0.556 -1.58 +0.29", "O11 -0.541 -1.879 2.668 -1.58 +0.26", "O12 -1.808 -2.722 0.499 -1.58 +0.25", "La13 0.709 0.317 2.725 +2.08 -0.07", "La14 -1.970 -1.232 -1.637 +2.09 -0.06", "La15 0.708 -2.775 0.546 +2.11 -0.08", "La16 0.711 0.320 -3.848 +2.16 +0.06", "Al17 3.397 1.880 -2.736 +2.52 +0.26"]}, "references": {"Si_Al(+1)": "One Si lies on a 6-fold site of Al, with 6 O at 1.81 Å."}, "primitive_cell_Å": ["-2.6844 1.5498 4.3704", "-2.6844 -1.5498 -4.3704", "0.0000 -3.0997 4.3704"], "supercell_matrix": [[-1, 1, -1], [-1, 1, 3], [3, 1, -1]], "nearest_image_Å": 13.1}, "run_times": ["r²SCAN relaxation in VASP, with core levels and a triplet's single point, 2 runs (159 to 160 atoms): 1,784 to 2,400 s each on 16 vCPUs (AMD EPYC).", "r²SCAN relaxation of the perfect cell in VASP, with core levels (160 atoms): 335 s on 16 vCPUs (Intel Xeon).", "r²SCAN single point in VASP, and its Bader charges in critic2, 3 runs (159 to 160 atoms): 338 to 497 s each on 16 vCPUs (AMD EPYC, Intel Xeon).", "r²SCAN single points without a core hole and with each, in VASP, from a semilocal warm-up, 4 runs (159 to 160 atoms): 584 to 1,294 s each on 16 vCPUs (AMD EPYC, Intel Xeon).", "HSE06 single point without a core hole, in VASP, from a semilocal warm-up, 3 runs (159 to 160 atoms): 1,711 to 2,598 s each on 16 vCPUs (AMD EPYC, Intel Xeon).", "HSE06 single point with a core hole, in VASP, from a semilocal warm-up, 6 runs (159 to 160 atoms): 1,308 to 2,835 s each on 16 vCPUs (AMD EPYC, Intel Xeon).", "PBEsol single points without a core hole and with each, in VASP, from a semilocal warm-up, 4 runs (159 to 160 atoms): 439 to 864 s each on 16 vCPUs (AMD EPYC, Intel Xeon).", "PBEsol single point without a core hole, in VASP, from a semilocal warm-up (160 atoms): 353 s on 16 vCPUs (AMD EPYC)."]}